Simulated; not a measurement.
{"formula": "Ca2NbVO6", "space_group": "P-1", "property": "electronic permittivity and Born charges", "method": {"name": "HSE06 perturbation theory, with the ions held, on the structure from r²SCAN+U (U = 1 eV on V), in its magnetic order", "program": "dft", "known_error": "In our tests of HSE06 on 15 magnetic insulators, beside four in which it gave no value or didn't finish, the electronic permittivity was typically 6% from the measured one, and no crystal's mean error was much over 10%, except in two compounds of Eu, whose values were 20 and 51% too high."}, "notes": ["The indices and the reflectance, at normal incidence, hold well below the gap and above the vibrations, and the polarisability is by Clausius and Mossotti's relation. A single permittivity is a mean over directions, and the single index and the reflectance follow from the mean electronic permittivity. The principal indices are listed lowest first, and the birefringence is their spread.", "Tensors have x along a and y in the plane of a and b, and a Born tensor is that of the atom at its site's listed position, with a row for each direction of the field. An element's sites are numbered in the structure's order.", "The structure's stability wasn't tested in HSE06.", "The remaining notes are on the crystal's structure and ground state.", "In our tests on oxides, the gap in r²SCAN with a U missed measured ones by 0.5 eV on average, and was about as often too wide as too narrow.", "r²SCAN+U can choose the wrong magnetic order, or give one to a crystal that really has none.", "With a U, an order of the d orbitals can distort a crystal far more than it really does."], "caution": "Some of these results are doubtful; see the notes after them.", "values": {"electronic_permittivity": 4.82, "refractive_index": 2.2, "principal_refractive_indices": [2.175, 2.197, 2.215], "birefringence": 0.04, "reflectance_below_the_gap": 0.14, "electronic_polarisability_Å3_per_formula_unit": 15.7, "electronic_permittivity_tensor": [[4.85, -0.05, 0.01], [-0.05, 4.86, 0.05], [0.01, 0.05, 4.76]], "born_charges_e": [{"site": "Ca", "mean": 2.47, "tensor": [[2.43, -0.1, -0.06], [-0.01, 2.43, 0], [0.03, 0.09, 2.54]]}, {"site": "Nb", "mean": 7.25, "tensor": [[7.21, -0.52, -0.26], [0.59, 7.46, -0.15], [0.36, 0.5, 7.08]]}, {"site": "V", "mean": 4.12, "tensor": [[4.59, 0.5, 0.22], [-0.29, 4.52, 0.22], [-0.06, 0.01, 3.24]]}, {"site": "O1", "mean": -2.76, "tensor": [[-3.06, 1.53, -0.04], [1.39, -3.57, -0.04], [-0.05, 0.02, -1.65]]}, {"site": "O2", "mean": -2.78, "tensor": [[-3.52, -1.4, 0.3], [-1.49, -3.1, 0.11], [0.19, -0.01, -1.72]]}, {"site": "O3", "mean": -2.61, "tensor": [[-1.75, -0.02, -0.18], [-0.03, -1.75, -0.1], [-0.32, -0.36, -4.33]]}]}, "structure": {"cell": {"a": 5.442, "b": 5.448, "c": 5.505, "alpha": 119.5, "beta": 119.34, "gamma": 90.31}, "sites": [["Ca", "2i", 0.2529, 0.733, 0.4871], ["Nb", "1a", 0, 0, 0], ["V", "1e", 0.5, 0.5, 0], ["O", "2i", 0.1954, 0.6938, 0.0004], ["O", "2i", 0.2606, 0.1562, 0.9167], ["O", "2i", 0.2939, 0.2917, 0.4913]], "relaxed_in": "r²SCAN+U (U = 1 eV on V)", "starting_structure": "a calculated one from the Alexandria database"}, "ground_state": {"method": "r²SCAN+U", "program": "dft", "energy_above_hull_meV_per_atom": 17, "magnetic_order": "antiferromagnetic"}, "notes_on_the_results": {"notes": ["Where the gap without exact exchange is narrow or closed, as it is here, HSE06's electronic permittivity can be far off.", "The remaining notes are on the crystal's structure and ground state.", "The crystal's relaxation began in space group C2/m with 10 atoms in the primitive cell, and didn't keep that symmetry.", "The crystal lies 17 meV per atom above another structure of this formula, one from Alexandria in space group P2_1/c."]}, "run_times": {"this_property": ["HSE06 single point (20 atoms, 36 k-points, spin-polarised): 19 min on 16 vCPUs (Intel Xeon).", "HSE06 DFPT permittivity and Born charges with their ground state (20 atoms, 36 k-points, further k-points of its own for the field's response, spin-polarised): 10 min on 32 vCPUs (Intel Xeon).", "Together these used 10 vCPU-hours."]}}